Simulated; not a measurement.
{"formula": "LaMg2Pd9", "space_group": "P4/mmm", "property": "relaxed structure and formation energy", "method": {"name": "r²SCAN", "program": "dft", "known_error": "On alloys and other crystals with few anions or none in our tests, it missed measured formation enthalpies by 0.05 eV per atom and volumes by 1.5% on average. Its competing phases and elements may have used any of our builds. Put on one zero, their energies agreed within 0.13 meV per atom in nine of ten, but about one magnetic run in fifty ended in another state."}, "notes": ["A learned potential took the relaxation's first steps, and DFT finished it. No distortion of lower symmetry was looked for, except any that an order of spins or orbitals brings, so the crystal may be unstable against one.", "The hull is built from a list of measured and predicted phases of these elements, in the same method. Most of those were relaxed by a learned potential and then loosely by DFT, which in a few left the potential's cell as it was.", "In our tests the cohesive energies of 22 transition metals missed by 0.4 eV per atom on average, and a compound carries its elements' errors in proportion.", "The states at the Fermi level are averaged over about 0.1 eV.", "A label such as Pd1 counts that element's sites, in the structure's order.", "The formation energy is relative to double hcp La, hcp Mg and fcc Pd (ferromagnetic in r²SCAN, unlike the real metal; the moments lower that metal by about 10 meV per Pd atom)."], "caution": "Some of these results are doubtful; see the notes after them.", "values": {"formation_energy_eV_per_atom": -0.56, "energy_above_hull_meV_per_atom": 30, "cohesive_energy_eV_per_atom": 4.25, "band_gap_eV": 0.0, "states_at_fermi_level_per_eV_per_atom": 0.8, "unenhanced_sommerfeld_coefficient_mJ_per_K2_per_mol_of_atoms": 1.89, "density_g_per_cm3": 9.69, "volume_Å3_per_atom": 16.36, "magnetic_order": "none", "dimensions_of_bonding": 3, "is_polar": false, "nearest_neighbours_Å": {"Mg–Pd": 2.75, "Pd–Pd": 2.76, "La–Pd": 2.9}, "neighbours": {"La": "12 Pd (4 at 2.90 and 8 at 2.97 Å) [cuboctahedron]", "Mg": "12 Pd (4 at 2.75, 4 at 2.77 and 4 at 2.90 Å) [cuboctahedron]", "Pd1": "4 La at 2.90 Å and 8 Pd at 2.97 Å [cuboctahedron]", "Pd2": "4 Mg at 2.75 Å and 8 Pd (4 at 2.76 and 4 at 2.90 Å) [cuboctahedron]", "Pd3": "8 Pd at 2.76 Å and 4 Mg at 2.90 Å [cuboctahedron]", "Pd4": "8 Pd (2 at 2.76, 4 at 2.90 and 2 at 2.97 Å), 2 Mg at 2.77 Å and 2 La at 2.97 Å [cuboctahedron]"}, "shortest_distances_of_other_pairs_Å": {"Mg–Mg": 3.66}, "lowest_mixture_of_other_formulas": [{"formula": "LaPd5", "space_group": "P6/mmm", "share_of_atoms": 0.5, "formation_energy_eV_per_atom": -0.594, "structure_is_from": "the Materials Project"}, {"formula": "MgPd2", "space_group": "Pnma", "share_of_atoms": 0.5, "formation_energy_eV_per_atom": -0.587, "structure_is_from": "the Materials Project"}], "energy_above_that_mixture_meV_per_atom": 30}, "structure": {"cell": {"a": 4.098, "c": 11.692}, "sites": [["La", "1a", 0, 0, 0], ["Mg", "2g", 0, 0, 0.3433], ["Pd", "1c", 0.5, 0.5, 0], ["Pd", "2e", 0, 0.5, 0.5], ["Pd", "2h", 0.5, 0.5, 0.3421], ["Pd", "4i", 0, 0.5, 0.1841]], "relaxed_in": "r²SCAN", "before_relaxation": {"source": "a calculated one from the Alexandria database", "space_group": "P4/mmm", "cell": {"a": 4.144, "c": 11.728}, "sites": [["La", "1a", 0, 0, 0], ["Mg", "2g", 0, 0, 0.3433], ["Pd", "1c", 0.5, 0.5, 0], ["Pd", "2e", 0, 0.5, 0.5], ["Pd", "2h", 0.5, 0.5, 0.3425], ["Pd", "4i", 0, 0.5, 0.1838]]}}, "notes_on_the_results": {"notes": ["Learned potentials relaxed some other structures of this formula and put them higher, and DFT didn't calculate them, so one may still be lower. The nearest is in space group R-3m, and is estimated to lie about 55 meV per atom higher.", "The relaxed crystal is itself among the listed phases, one from Alexandria.", "No lower state came from starting with parallel or opposed spins."]}, "run_times": {"relaxation_and_ground_state": ["The learned potential PET-MAD, first guess at the structure, which DFT may not use (12 atoms): 10 s on 4 vCPUs (Intel Xeon).", "r²SCAN single point, 9 runs (12 atoms): from 10 s (196 k-points, light settings) to 21 s (243 k-points, spin-polarised, light settings) on 4 vCPUs (AMD EPYC), summing to 2.4 min.", "r²SCAN single point, 4 runs (spin-polarised, light settings): from 8 s (12 atoms, 243 k-points) to 26 s (24 atoms, 108 k-points) on 16 vCPUs (AMD EPYC), summing to 75 s.", "r²SCAN relaxation (12 atoms, 196 k-points, 5 steps): 7 s on 16 vCPUs (AMD EPYC).", "r²SCAN single point with band energies (12 atoms, 256 k-points, bands at 115 k-points): 11 s on 16 vCPUs (AMD EPYC).", "Together these used 35 vCPU-minutes."]}}